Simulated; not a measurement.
{"formula": "MgHgSn2P4", "space_group": "I-4", "property": "point defect", "of": {"defect": "La on Hg's site"}, "method": {"name": "r²SCAN+rVV10 supercell at one k-point, searched from several starting structures in PBEsol, corrected for its size, and set against HSE06's band edges", "program": "VASP 6.6.1, with our DFT code for the band edges and the permittivity, and pydefect 0.10.1 for the correction"}, "notes": ["Charges from +1 to −1 were calculated, in a supercell of 48 atoms whose images lie 10.9 Å apart. There, at one mean-value k-point, away from Γ, VASP relaxed ten defect structures with PBEsol, and then, with r²SCAN+rVV10, the best at each charge that the defect held. A relaxation stops, often at its first step in the second functional, once it is predicted to gain under 4 meV more in the first or 8 meV in the second, and that gain is counted. One that runs out of steps may have up to 50 meV left. The size correction (after Kumagai and Oba) uses a static permittivity of 13.6 to 13.9 by axis.", "Where La has a partly filled d or f shell, its levels are less sure, since r²SCAN misplaces such a shell.", "Only the nearest neighbours are listed, so longer bonds may be left out.", "The remaining notes are on the crystal's structure and ground state.", "Without spin–orbit coupling, a narrow gap in r²SCAN+rVV10 of a compound of Sb, Te, Hg or Tl can be too wide as well as too narrow."], "caution": "Some of these results are doubtful; see the notes after them.", "values": {"host_band_gap_eV": 1.35, "stable_charges": [1, 0], "transition_levels": [{"charges": "+1/0", "above_valence_band_eV": 1.34, "below_conduction_band_eV": 0.01, "kind": "shallow donor"}], "formation_energy_with_fermi_level_at_valence_band_top_eV": {"+1": 0.69, "0": 2.02, "-1": 4.1}, "formation_energy_with_fermi_level_in_mid_gap_eV": 1.36, "growth_for_these_energies": {"favours_the_defect": "most", "chemical_potentials_from_elements_at_0_K_eV": {"La": -3.49, "Hg": 0.0}, "in_equilibrium_with": ["the phases into which the crystal would decompose, in its place", "elemental Hg", "elemental Sn", "solid MgP₄ from the Materials Project", "solid LaP₂ from the Materials Project", "solid MgSnP₂ from the Materials Project"]}}, "structure": {"cell": {"a": 5.889, "c": 11.505}, "sites": [["Mg", "2a", 0, 0, 0], ["Hg", "2c", 0, 0.5, 0.25], ["Sn", "2b", 0, 0, 0.5], ["Sn", "2d", 0, 0.5, 0.75], ["P", "8g", 0.2457, 0.2527, 0.6237]], "relaxed_in": "r²SCAN+rVV10", "starting_structure": "a calculated one from the Open Quantum Materials Database"}, "ground_state": {"method": "r²SCAN+rVV10", "program": "our DFT code", "energy_above_hull_meV_per_atom": 43, "magnetic_order": "none"}, "notes_on_the_results": {"notes": ["Aligned by the mean electrostatic potential, HSE06's valence-band top lies 0.23 eV below r²SCAN+rVV10's, and its conduction-band bottom 0.13 eV above r²SCAN+rVV10's, whose gap is 0.98 eV with the supercell's settings. These values leave out spin–orbit coupling, which narrows the ground state's gap by 0.02 eV. Unless it is said below, a deep level stays put while those edges move, so its depth changes by that edge's shift.", "The level (+1/0) is shallow: no deeper state of its electron was found by a search that began in PBEsol, and a hydrogen-like model with a calculated band mass of 0.11 free-electron masses binds it by under 0.01 eV. No negative state was found to be stable in the gap (though the crossing (+1/−1) lies only 0.36 eV inside the conduction band).", "At a charge of +1, it has 4 P at 2.80 to 2.84 Å, where Hg had 4 P at 2.56 Å.", "At a charge of −1 it or the atoms near it can rearrange, but the best such structure that was found misses being stable by 0.72 eV where it comes nearest: it has 4 P at 2.83 Å, where Hg had 4 P at 2.56 Å, and lies 1.0 Å off the site, and 2 P atoms have moved 0.7 to 0.8 Å off their sites.", "These energies put the crystal 43 meV per atom above its competing phases of other formulas, so it is taken as level with them, which narrows the chemical potentials' range or fixes them."], "on_the_method": {"known_error": "Twenty donors' levels were 0.15 eV from measured ones on average, but the seven deeper than 0.1 eV were 0.4 off and the worst 1.4; formation energies were 0.5 eV off for Schottky and Frenkel pairs, nearly all in halides, and a like calculation of neutral oxygen vacancies was 0.8 eV off."}}, "run_times": {"this_property": ["Our DFT code, r²SCAN single point, 2 runs (8 atoms): 6 s (4×4×4 k-mesh) and 10 s (200 k-points) on 4 vCPUs (AMD EPYC).", "Our DFT code, r²SCAN single point with band energies, 2 runs (8 atoms, 4×4×4 k-mesh): 6 s (bands at 18 k-points) and 11 s (bands at 62 k-points) on 4 vCPUs (AMD EPYC).", "Our DFT code, HSE06 single point with band energies (8 atoms, 75 k-points, bands at 2 k-points): 27 s on 16 vCPUs (AMD EPYC 9R45).", "Our DFT code, r²SCAN single point with band energies (8 atoms, 5×5×5 k-mesh, bands at 4 k-points): 28 s on 4 vCPUs (AMD EPYC 7R43).", "Our DFT code, r²SCAN DFPT Γ-point phonons, permittivity and Born charges with their ground state (8 atoms, 128 k-points, 9×9×9 k-mesh for the density and further k-points of its own for the field's response): 85 s on 16 vCPUs (Intel Xeon).", "pydefect, finite-size charge corrections, 16 runs: 1 to 2 s each on 4 vCPUs (AMD EPYC), summing to 31 s.", "Its runs, timed or not, include those on the perfect crystal, and any on an element, but not those behind its hull of competing phases."]}}